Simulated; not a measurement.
{"formula": "LaCrTiO6", "space_group": "P-31c", "property": "electric field gradients and quadrupole couplings", "method": {"name": "r²SCAN+U (U = 1 eV on Cr and 1.4 eV on Ti)", "program": "dft", "known_error": "In our tests on 74 crystals, none a known magnet or with a U, 83 quadrupole couplings lay typically 10% from the measured ones, but small ones can be far off, and in four salts with nearly degenerate d orbitals Fe's Mössbauer splittings were mostly 1.6 to 3 times too large."}, "notes": ["The gradients are for atoms at rest. Vzz is the tensor's principal value of largest size. A coupling is the size of eQVzz/h, for the isotope's tabulated quadrupole moment Q (Stone, IAEA, INDC(NDS)-0833, 2021).", "The gradients are those of the magnetic state, whose order, uneven filling of the orbitals or slight distortion can give a site a gradient or an asymmetry that the structure's symmetry forbids. Where it makes a site's atoms differ, the largest is given. An NQR line leaves out the hyperfine field of that order, which would split it.", "The remaining notes are on the crystal's structure and ground state.", "r²SCAN+U can choose the wrong magnetic order, or give one to a crystal that really has none."], "caution": "Some of these results are doubtful; see the notes after them.", "values": {"sites": {"La": {"Vzz_1e21_V_per_m2": -6.48, "asymmetry": 0.0, "Vzz_axis": "along c", "isotope": "139La", "quadrupole_coupling_size_MHz": 32.3, "highest_NQR_line_MHz": 6.92}, "Cr": {"Vzz_1e21_V_per_m2": -11.5, "asymmetry": 0.0, "isotope": "53Cr", "quadrupole_coupling_size_MHz": 41.8, "highest_NQR_line_MHz": 20.9}, "Ti": {"Vzz_1e21_V_per_m2": 0.61, "asymmetry": 0.0, "isotope": "49Ti", "quadrupole_coupling_size_MHz": 3.63, "highest_NQR_line_MHz": 0.778}, "O": {"Vzz_1e21_V_per_m2": 3.46, "asymmetry": 0.85, "isotope": "17O", "quadrupole_coupling_size_MHz": 2.14, "highest_NQR_line_MHz": 0.58}}}, "structure": {"cell": {"a": 5.046, "c": 10.311}, "sites": [["La", "2b", 0, 0, 0], ["Cr", "2c", "1/3", "2/3", 0.25], ["Ti", "2d", "2/3", "1/3", 0.25], ["O", "12i", 0.0126, 0.3864, 0.1468]], "relaxed_in": "r²SCAN+U (U = 1 eV on Cr and 1.4 eV on Ti)", "starting_structure": "a calculated one from the Open Quantum Materials Database"}, "ground_state": {"method": "r²SCAN+U", "program": "dft", "energy_above_hull_meV_per_atom": 115, "magnetic_order": "ferromagnetic"}, "notes_on_the_results": {"notes": ["Where the asymmetry is near 1, Vzz's sign and axis say little.", "The remaining notes are on the crystal's structure and ground state.", "The electrons with a U may settle in several states, and this is the lowest that a search found in this cell.", "In our tests on oxides of tetravalent or pentavalent Cr, so narrow a gap in r²SCAN with a U was typically a quarter of HSE06's. So it may be several times too narrow, though the only one that we could set against measurement was too wide."]}, "run_times": {"this_property": ["r²SCAN+U single point with electric field gradients (18 atoms, 256 k-points, spin-polarised): 19 s on 16 vCPUs (AMD EPYC)."]}}